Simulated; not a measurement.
{"material": "amorphous Al₅₈Si₂₄Zr₁₈ oxide", "family": "amorphous high-κ oxides", "design": {"base": "Al", "second": "Zr", "second_percent": 18, "third": "Si", "third_percent": 24, "fourth": null, "fourth_percent": 0, "nitrogen": 0}, "nominal_atomic_percent": {"Al": 21.4, "O": 63.1, "Si": 8.86, "Zr": 6.64}, "method": "One cell of this glass, which learned potentials quenched from the melt and DFT then relaxed. One cell's values scatter about the glass's. Springs kept the hot anions from pairing. So fast a quench leaves more disorder than a real glass has, and the composition may really crystallise or unmix. VASP then calculated the cells in r²SCAN+rVV10 at one k-point, without spin. A cell counts as relaxed if no force is over 0.15 eV/Å. A learned potential proposes how the ions follow a strain or a field, and directions in which it slides are pinned. That can leave one cell's modulus a fifth too high. The moduli are Voigt's averages, an upper bound. Neighbours are counted within 1.32 times the cation's usual distance to its three nearest anions, and their means are over the cations. The mean bond length averages each kind of bond's median. The formation energy is from the elements' crystals and molecules, whose runs had their own cutoff and k-meshes, with no correction. The electrons' responses are plain r²SCAN's. The spectrum is of independent electrons on a finer mesh, with the empty bands raised by HSE06's shift. Tauc's line is fitted where α is 30,000 to 200,000 per cm, and no gap is given where it ends well below the cells' lowest transitions. The index is at 633 nm, from ε∞ in a finite field, with that spectrum's dispersion.", "check_against_measurements": {"summary": "Against measurements on dense films and bulk glasses of oxides and oxynitrides, this method's mean error, and its root-mean-square error in a change, were: density 1% low and 5% (45 cases); Young's modulus 18% low and 21% (29 cases); index 1% high and 3% (34 cases); dielectric constant κ 3% low and 37% (76 cases); Tauc gap 13% low and 23% (31 cases, and 1 with no value). Over amorphous materials of all sorts, they were 1% high and 2% for 50 bond lengths, and 1% high and 13% for 53 coordination numbers. No formation energy or thermal conductivity was compared.", "properties": {"density": {"bar": "met", "least_change_taken_as_resolved": "12%"}, "Young's modulus": {"bar": "missed, with an error in a change of 21% (23% among films), against a bar of 11% and 64% for predicting no change", "least_change_taken_as_resolved": "26%"}, "refractive index": {"bar": "missed, with an error in a change of 4.1% among films, against a bar of 3.5% and 19% for predicting no change", "least_change_taken_as_resolved": "7%"}, "dielectric constant κ": {"bar": "missed, with an error in a change of 37% (45% among films), against a bar of 15% and 90% for predicting no change", "least_change_taken_as_resolved": "57%"}, "Tauc gap": {"bar": "missed, with an error in a change of 23%, against a bar of 9% and 39% for predicting no change", "least_change_taken_as_resolved": "26%"}, "mean bond length": {"bar": "missed, with an error in a change of 2.7% among films, against a bar of 2% and 22% for predicting no change", "least_change_taken_as_resolved": "4%"}, "mean coordination number": {"bar": "missed, with an error in a change of 13% (15% among films), against a bar of 10% and 69% for predicting no change", "least_change_taken_as_resolved": "17%"}}}, "atoms_in_the_cell": {"Al": 22, "O": 65, "Si": 9, "Zr": 7}, "density_g_per_cm3": 3.313, "youngs_modulus_gpa": 112.241, "mean_coordination": 4.605, "mean_bond_length_angstrom": 1.845, "formation_energy_ev_per_atom": -3.21, "static_dielectric_constant": 8.026, "refractive_index": 1.707, "tauc_gap_ev": 5.71, "bulk_modulus_gpa": 88.944, "shear_modulus_gpa": 43.515, "electronic_dielectric_constant": 2.86, "hse06_gap_between_levels_at_gamma_ev": 5.138, "failures": [], "structure_from_the_learned_potential": {"cubic_cell_side_angstrom": 10.828, "positions_angstrom": {"Al": [[0.652, 5.799, 3.498], [4.503, 7.933, 2.048], [7.26, 3.896, 7.188], [4.612, 1.403, 0.592], [6.556, 6.626, 3.824], [4.828, 5.492, 6.149], [3.349, 5.26, 3.972], [8.467, 1.181, 5.717], [5.116, 1.028, 8.82], [3.721, 10.011, 6.509], [5.05, 2.861, 3.28], [7.605, 8.503, 9.566], [0.742, 0.54, 2.216], [3.557, 3.862, 9.753], [0.436, 8.506, 1.654], [7.74, 7.027, 6.707], [1.89, 8.904, 8.803], [9.014, 2.562, 8.583], [7.573, 0.646, 10.76], [9.146, 7.218, 3.711], [4.703, 0.392, 3.905], [9.859, 5.233, 6.143]], "O": [[6.018, 6.518, 7.035], [7.694, 7.379, 4.949], [0.575, 5.072, 7.133], [4.606, 5.258, 9.483], [2.532, 8.942, 7.182], [0.57, 4.019, 3.128], [2.457, 3.693, 8.357], [3.985, 6.771, 0.885], [7.983, 5.767, 3.056], [3.63, 3.824, 2.957], [1.662, 2.604, 6.34], [5.023, 5.988, 4.396], [3.578, 4.332, 5.52], [7.567, 9.72, 0.104], [3.301, 10.32, 4.724], [9.55, 6.988, 7.236], [1.933, 5.974, 4.767], [3.993, 0.712, 7.301], [8.774, 8.791, 2.963], [7.774, 4.968, 0.565], [7.572, 10.578, 5.985], [4.737, 1.328, 2.34], [4.647, 2.697, 8.671], [1.468, 7.568, 0.583], [6.107, 1.517, 10.516], [10.028, 3.624, 5.494], [7.856, 1.815, 4.187], [7.956, 4.021, 8.938], [10.22, 6.247, 4.764], [5.99, 10.14, 3.646], [5.277, 9.281, 6.606], [10.182, 0.941, 5.638], [8.783, 3.26, 2.147], [6.51, 0.078, 8.369], [8.081, 2.321, 7.107], [4.678, 9.44, 1.157], [1.818, 1.668, 3.129], [2.184, 5.742, 2.404], [1.415, 9.723, 2.763], [7.501, 8.594, 7.714], [5.732, 8.621, 9.693], [3.533, 2.726, 0.324], [5.641, 3.952, 6.666], [8.123, 5.202, 6.482], [4.782, 1.925, 4.805], [10.625, 7.136, 2.577], [1.359, 8.462, 5.041], [1.185, 10.428, 9.119], [9.707, 5.834, 9.641], [3.356, 8.449, 9.65], [10.747, 2.76, 8.474], [2.249, 4.865, 0.07], [10.745, 10.109, 0.944], [9.408, 8.422, 9.557], [4.133, 0.125, 10.098], [8.938, 1.288, 9.81], [7.864, 0.793, 1.71], [3.526, 6.467, 7.099], [6.292, 3.86, 2.601], [7.228, 6.648, 9.463], [0.96, 1.696, 0.743], [6.175, 7.657, 2.458], [10.127, 1.213, 2.978], [3.396, 8.108, 3.35], [0.86, 7.486, 8.522]], "Si": [[4.472, 9.373, 10.393], [7.694, 4.453, 2.098], [10.086, 7.198, 8.775], [1.058, 3.552, 7.573], [8.617, 1.775, 2.79], [2.447, 6.292, 0.859], [2.345, 9.125, 3.994], [6.693, 9.896, 7.093], [8.154, 5.384, 9.9]], "Zr": [[4.927, 6.92, 8.697], [0.359, 2.313, 4.703], [1.696, 7.028, 6.462], [2.001, 3.358, 1.826], [7.179, 9.533, 2.252], [3.871, 2.731, 6.709], [0.04, 0.57, 10.246]]}}, "structure_relaxed_by_dft": {"cubic_cell_side_angstrom": 10.816, "positions_angstrom": {"Al": [[0.653, 5.791, 3.501], [4.505, 7.924, 2.053], [7.247, 3.891, 7.179], [4.596, 1.395, 0.597], [6.556, 6.623, 3.82], [4.817, 5.481, 6.135], [3.344, 5.243, 3.956], [8.469, 1.186, 5.718], [5.108, 1.028, 8.812], [3.709, 10.003, 6.498], [5.044, 2.855, 3.282], [7.591, 8.506, 9.552], [0.746, 0.536, 2.198], [3.557, 3.857, 9.746], [0.419, 8.501, 1.651], [7.729, 7.015, 6.692], [1.888, 8.89, 8.789], [9.002, 2.563, 8.577], [7.56, 0.649, 10.755], [9.15, 7.214, 3.712], [4.687, 0.387, 3.9], [9.846, 5.224, 6.141]], "O": [[6.015, 6.506, 7.009], [7.695, 7.379, 4.937], [0.578, 5.078, 7.129], [4.604, 5.252, 9.48], [2.531, 8.923, 7.168], [0.574, 4.009, 3.146], [2.454, 3.689, 8.354], [3.984, 6.765, 0.89], [7.983, 5.763, 3.055], [3.628, 3.811, 2.941], [1.664, 2.604, 6.335], [5.018, 5.984, 4.378], [3.572, 4.321, 5.501], [7.559, 9.712, 0.107], [3.287, 10.309, 4.719], [9.519, 6.96, 7.245], [1.945, 5.98, 4.757], [3.987, 0.708, 7.301], [8.796, 8.788, 2.95], [7.749, 4.969, 0.566], [7.57, 10.571, 5.974], [4.731, 1.321, 2.34], [4.643, 2.698, 8.669], [1.462, 7.568, 0.58], [6.088, 1.505, 10.51], [10.039, 3.608, 5.519], [7.869, 1.835, 4.192], [7.948, 4.024, 8.924], [10.216, 6.242, 4.77], [5.98, 10.126, 3.64], [5.264, 9.27, 6.585], [10.184, 0.926, 5.651], [8.786, 3.262, 2.134], [6.495, 0.073, 8.358], [8.075, 2.319, 7.101], [4.658, 9.432, 1.161], [1.828, 1.654, 3.113], [2.181, 5.727, 2.397], [1.405, 9.712, 2.754], [7.483, 8.58, 7.702], [5.724, 8.612, 9.687], [3.523, 2.722, 0.327], [5.625, 3.948, 6.669], [8.107, 5.187, 6.455], [4.774, 1.915, 4.801], [10.62, 7.115, 2.57], [1.334, 8.46, 5.035], [1.207, 10.42, 9.109], [9.704, 5.827, 9.656], [3.35, 8.431, 9.631], [10.733, 2.765, 8.468], [2.243, 4.865, 0.058], [10.737, 10.107, 0.931], [9.392, 8.418, 9.549], [4.113, 0.125, 10.086], [8.917, 1.293, 9.803], [7.85, 0.803, 1.713], [3.528, 6.451, 7.091], [6.289, 3.849, 2.603], [7.221, 6.647, 9.445], [0.95, 1.705, 0.735], [6.181, 7.651, 2.45], [10.121, 1.203, 2.972], [3.392, 8.106, 3.348], [0.857, 7.476, 8.513]], "Si": [[4.457, 9.361, 10.38], [7.689, 4.451, 2.098], [10.075, 7.186, 8.773], [1.056, 3.554, 7.563], [8.617, 1.779, 2.787], [2.441, 6.289, 0.855], [2.33, 9.115, 3.989], [6.682, 9.884, 7.077], [8.142, 5.382, 9.892]], "Zr": [[4.936, 6.908, 8.684], [0.368, 2.296, 4.697], [1.697, 7.022, 6.452], [1.989, 3.357, 1.811], [7.183, 9.527, 2.255], [3.861, 2.727, 6.714], [0.042, 0.576, 10.216]]}}, "run_times": ["melt and quench on the learned potential PET-MAD-S 1.6 (with VASP's single points, to correct its pressure), 6 runs (100 to 103 atoms): 4,737 to 6,498 s each on 4 vCPUs (AMD EPYC).", "r²SCAN+rVV10 relaxation in VASP, 6 runs (100 to 103 atoms): 136 to 850 s each on 16 vCPUs (AMD EPYC, Intel Xeon).", "r²SCAN response to a field in VASP, 4 runs (100 to 103 atoms): 508 to 2,015 s each on 16 vCPUs (AMD EPYC, Intel Xeon).", "r²SCAN+rVV10 force constants in VASP, 4 runs (100 to 103 atoms): 256 to 538 s each on 16 vCPUs (AMD EPYC).", "r²SCAN+rVV10 elastic constants in VASP, 6 runs (100 to 103 atoms): 590 to 1,055 s each on 16 vCPUs (AMD EPYC, Intel Xeon).", "HSE06 levels in VASP, 4 runs (100 to 103 atoms): 132 to 207 s each on 16 vCPUs (AMD EPYC).", "r²SCAN optical spectrum in VASP, 4 runs (100 to 103 atoms): 444 to 704 s each on 16 vCPUs (AMD EPYC)."]}